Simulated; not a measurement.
{"formula": "RbPb2LaBr8", "space_group": "P2/m", "property": "Bader charges", "method": {"name": "r²SCAN+rVV10, with Bader's analysis of the density", "program": "our DFT code", "known_error": "In our tests on over 100 crystals, our DFT code's and VASP's mean charges of an element differed by 0.01 e in the median, and by about 0.3 e at most, in perchlorates, where our DFT code's match a calculation with all the electrons."}, "notes": ["Sites are numbered by element in the order of the structure's list, and are given only where an element's atoms differ by 0.05 e or more.", "A Bader charge is not an oxidation state: in a salt it's usually smaller, and in an alloy it also counts how the atoms share the space.", "Our own script averages the atoms' charges, and gives any maximum of the density on a bond between two like atoms of a non-metal or metalloid to those atoms.", "The values leave out spin–orbit coupling.", "The remaining notes are on the crystal's structure and ground state.", "Without spin–orbit coupling, the gap in r²SCAN+rVV10 of a halide of Tl or Pb is typically about 10% too narrow.", "With spin–orbit coupling a gap in r²SCAN+rVV10 is usually too narrow, so it needn't be nearer the real one than the gap without."], "values": {"mean_charges_e": {"Rb": 0.84, "Pb": 1.24, "La": 2.03, "Br": -0.67}, "charges_of_unlike_sites_e": {"Br1": -0.63, "Br2": -0.67, "Br3": -0.68}, "mean_basin_volumes_Å3": {"Rb": 27.9, "Pb": 26.2, "La": 21.9, "Br": 42.7}}, "structure": {"cell": {"a": 6.908, "b": 9.278, "c": 7.14, "beta": 90.64}, "sites": [["Rb", "1a", 0, 0, 0], ["Pb", "2l", 0.5, 0.2459, 0.5], ["La", "1b", 0, 0.5, 0], ["Br", "2m", 0.2571, 0, 0.6139], ["Br", "2n", 0.2387, 0.5, 0.6548], ["Br", "4o", 0.2619, 0.2773, 0.1456]], "relaxed_in": "r²SCAN+rVV10", "starting_structure": "a calculated one from the Alexandria database"}, "ground_state": {"method": "r²SCAN+rVV10", "program": "our DFT code", "energy_above_hull_meV_per_atom": 95, "magnetic_order": "none"}, "notes_on_the_results": {"notes": ["The basins leave out 3% of the cell, where the density is under 0.001 electrons per bohr³."]}, "run_times": {"this_property": ["Our DFT code, r²SCAN+rVV10 single point with Bader charges (12 atoms, 96 k-points): 12 s on 16 vCPUs (Intel Xeon)."]}}